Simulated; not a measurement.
{"formula": "CaLaMnNbO6", "space_group": "Pc", "property": "band gap and magnetic moments under pressure", "method": {"name": "r²SCAN+U (U = 1.7 eV on Mn), from cells of slightly less and more volume with the shape and atoms relaxed, at 0 K", "program": "dft", "known_error": "In our tests of r²SCAN on nine mostly stiff crystals without moments, the gap's dE/d ln V was on average 1.0 eV from the measured one and its dE/dP 7 meV per GPa, though a soft crystal's error per GPa can be many times that, and those tests say nothing of a magnet's slopes."}, "notes": ["The remaining notes are on the crystal's structure and ground state.", "In our tests on oxides of divalent Mn or Ni, the gap in r²SCAN with a U was mostly too narrow, by up to 1.8 eV.", "r²SCAN+U can choose the wrong magnetic order, or give one to a crystal that really has none."], "caution": "The crystal's structure or ground state is in some doubt; see the notes after the results.", "structure": {"cell": {"a": 6.045, "b": 6.23, "c": 9.45, "beta": 129.16}, "sites": [["Ca", "2a", 0, 0.1552, 0], ["La", "2a", 0.4985, 0.1495, 0.4985], ["Mn", "2a", 0.2357, 0.3102, 0.7517], ["Nb", "2a", 0.8103, 0.3007, 0.2485], ["O", "2a", 0.0195, 0.0548, 0.7564], ["O", "2a", 0.1034, 0.2274, 0.5031], ["O", "2a", 0.1359, 0.3812, 0.2483], ["O", "2a", 0.5413, 0.1103, 0.2378], ["O", "2a", 0.6109, 0.2273, 0.9927], ["O", "2a", 0.6988, 0.424, 0.7496]], "relaxed_in": "r²SCAN+U (U = 1.7 eV on Mn)", "starting_structure": "a calculated one from the Alexandria database"}, "values": {"gap_slope_with_pressure_meV_per_GPa": null, "gap_slope_with_log_volume_eV": null, "least_direct_gap_slope_with_log_volume_eV": null, "log_moment_slope_with_log_volume": null, "hydrostatic_bulk_modulus_GPa": null}, "ground_state": {"method": "r²SCAN+U", "program": "dft", "energy_above_hull_meV_per_atom": 50, "band_gap_eV": 2.98, "magnetic_order": "antiferromagnetic"}, "notes_on_the_results": {"notes": ["Under pressure the stress doesn't follow the strain smoothly, as happens near a transition, so the numbers that follow may be far off, and don't count as results. With 2% less and more volume (steps of 0.02 in ln V), and the shape and atoms relaxed, in the same magnetic order, the pressure changes by +0.84 and −1.79 GPa, which is a bulk modulus of 65.8 GPa. Each 1% of volume changes a by 1.06%, b by 0.61% and c by −0.10%, and the angles too. The r²SCAN+U gap changes by −182 meV when squeezed and by +39 meV when stretched. Those make no single slope. The squeezed side alone gives a dE/d ln V of 9.08 eV and the stretched side 1.96, and neither counts as a result. The least direct gap changes by −186 meV when squeezed and by +48 meV when stretched. Those make no single slope. The squeezed side alone gives a dE/d ln V of 9.31 eV and the stretched side 2.39, and neither counts as a result. The integral of the spin density's size, which is 0.49 μB per atom, changes by −0.14% when squeezed and by +0.16% when stretched, so d ln m/d ln V is 0.08.", "The remaining notes are on the crystal's structure and ground state.", "The crystal lies 50 meV per atom above another structure of this formula, one from the Materials Project in space group Pc too but with its atoms arranged differently."]}, "run_times": {"this_property": ["r²SCAN+U relaxation in a fixed cell, 9 runs (40 atoms, 75 k-points, spin-polarised): from 2.4 min (5 steps) to 5.7 min (6 steps) on 16 vCPUs, summing to 36 min.", "r²SCAN+U single point with band energies, 3 runs (40 atoms, 75 k-points, spin-polarised): from 94 s (bands at 44 k-points) to 1.7 min (bands at 27 k-points) on 16 vCPUs, summing to 4.9 min.", "Together these used 11 vCPU-hours."]}}